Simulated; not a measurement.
{"formula": "Rb3Y3SnS8", "space_group": "R-3m", "property": "refractive index and optical absorption", "method": {"name": "r²SCAN+rVV10 by independent particles, moved to HSE06's gap, without excitons, local fields, phonons or spin–orbit coupling", "program": "dft", "known_error": "In our tests on 54 crystals with direct gaps over 1.2 eV, it missed the refractive index measured below the gap by 3% on average, while Abbe numbers were about a quarter too high, and absorption near the edge was often only half the measured."}, "notes": ["The onsets share the error of HSE06's gap. In our tests on 150 semiconductors to which it gave 1 to 4 eV, HSE06 missed the measured gap by 0.3 eV on average, and was up to about 1 eV too narrow in ionic ones."], "caution": "Some of these results are doubtful; see the notes after them.", "structure": {"cell": {"a": 7.922, "c": 23.288}, "sites": [["Rb", "9d", 0.5, 0, 0.5], ["Y", "9e", 0.5, 0, 0], ["Sn", "3a", 0, 0, 0], ["S", "6c", 0, 0, 0.2694], ["S", "18h", 0.1583, 0.8417, 0.0623]], "relaxed_in": "r²SCAN+rVV10", "starting_structure": "a calculated one from the Alexandria database"}, "values": {"refractive_index_at_long_wavelengths": 2.18, "electronic_permittivity": 4.77, "refractive_index_at_589_nm": 2.29, "refractive_index_at_589_nm_by_polarisation": {"across c": 2.34, "along c": 2.19}, "birefringence_at_long_wavelengths": 0.144, "birefringence_at_589_nm": 0.147, "abbe_number": null, "onset_of_direct_absorption_at_1_per_μm_eV": 1.78, "onset_above_band_gap_eV": 0.15, "onset_of_direct_absorption_at_10_per_μm_eV": 3.5, "direct_absorption_at_589_nm_per_μm": 1.4, "efficiency_of_an_ideal_solar_cell_0.5_μm_thick_by_direct_absorption_percent": 22.5}, "ground_state": {"method": "r²SCAN+rVV10", "program": "dft", "energy_above_hull_meV_per_atom": 21, "magnetic_order": "none"}, "notes_on_the_results": {"notes": ["Every transition is moved up by 0.60 eV, which makes the least direct gap 1.64 eV, as in HSE06. That is also its band gap.", "The transition across r²SCAN+rVV10's least direct gap, at Γ, is weak: its Kane energy 2|p|²/m is 0.39 eV, as a mean over polarisations (0.59 across c and 0.00 along c). That is summed over the 2 transitions within about 0.03 eV of the lowest. The first transition at that point whose mean Kane energy is 1 eV or more lies 1.20 eV higher.", "Some polarisation reaches 1 per μm at 1.70 eV, and at 2.27 eV all of them do, a spread of 0.57 eV. By axis, it is first reached at 1.70 eV across c and 2.27 eV along c. In between, the strongest absorption falls back to 1.5 per μm, at 2.27 eV.", "Up to 9 eV, the mean ε₂, smoothed by 0.1 eV, has peaks of 1.5 at 3.6 eV, 5.3 at 5.9 eV and 8.2 at 7.1 eV.", "Light of 589 nm lies above the direct gap, so the index there is the real part of a complex one, which we haven't tested and which can change fast with the wavelength. The mean index rises by 0.0658 from 656 to 486 nm, for an Abbe number of 19.7, which doesn't count, since the crystal absorbs at or near those wavelengths.", "Sunlight (AM1.5G) offers 24.4 mA/cm² above the band gap of 1.64 eV, of which a film 500 nm thick on a mirror, with no reflection at its front, absorbs 18.3. With only the radiative loss of a perfect absorber with that gap, a film's efficiency would be 22.5%.", "The remaining notes are on the crystal's structure and ground state.", "At its size, the gap in r²SCAN+rVV10 is typically 20 to 40% too narrow, by our tests, and can be under half the real one."]}, "run_times": {"this_property": ["HSE06 single point with band energies (15 atoms, 50 k-points, bands at 2 k-points): 55 s on 16 vCPUs (Intel Xeon).", "r²SCAN+rVV10 single point with independent-particle optics (15 atoms, 50 k-points, 151 bands, k·p interpolation between the k-points): 66 s on 4 vCPUs (Intel Xeon).", "r²SCAN+rVV10 single point with independent-particle optics (15 atoms, 50 k-points, 1 k-point for the optics, 39 empty bands): 42 s on 4 vCPUs (Intel Xeon).", "Together these used 22 vCPU-minutes."]}}